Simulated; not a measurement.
{"property": "adsorption energy", "adsorbate": "SnMe(NMe2)3", "adsorbate_name": "tris(dimethylamido)(methyl)tin", "adsorbate_formula": "C7H21N3Sn", "surface": "bare Cu(111)", "series": ["Adsorption of compounds of Sn on bare Cu(111), changing the ligands", "Adsorption of SnMe(NMe2)3 on the metals, nitrides and oxides that meet in selective deposition, changing the surface"], "definition": "The energy of the slab with one adsorbate, less those of the relaxed clean slab and the free adsorbate, so that a negative one means binding. It has no zero-point, thermal or spin–orbit term.", "method": "Plane-wave PAW DFT, with a dipole correction and Gaussian smearing of 0.2 eV, extrapolated to none. r²SCAN+rVV10 relaxed the slabs at a cutoff of 570 eV with a shifted 2×2 mesh, and their energies are single points with a shifted 3×3 mesh. rev-vdW-DF2 and vdW-DF2 each relaxed the lowest structure and its references again, with no search of its own (so a looser form may be lower in it) and with the slab scaled to its own lattice, at 510 eV (570 for vdW-DF2). The free adsorbate is in a box, at Γ with 0.01 eV of smearing, relaxed from a conformer that the learned potential OrbMol chose. The DFT code's cutoffs are the middle of a smooth edge, and its single points have its search for lower electronic states. The slab's runs have no spin.", "slab": "The slab was cut from the bulk crystal, with 4 atomic layers. The lowest 2 are held at the bulk's places. Its pattern was then repeated in a wider cell. Its cell has 108 Cu, and one adsorbate on one side, which is 0.67 per nm².", "search": "The learned potential PET-MAD with D3 and another learned potential proposed poses from 240 starts and 48 further moves. DFT took a few steps in 12 trials, and went on to relax 5. The search was for the whole molecule, and didn't look for its reactions, whose products may lie much lower. Starts were put in contact, so a barrier may lie between the gas and a structure here.", "known_errors": "Against 16 measured energies of NH₃ and small organic molecules on Cu, Ag, Au and Pt, r²SCAN+rVV10 failed our check. It missed them by 0.22 eV on average (31% of their mean), always binding too strongly, and changes between like cases by 0.22 eV (42%). The other methods' errors in the energies were 11% in rev-vdW-DF2, 34% in vdW-DF2 and 55% in RPBE (4 cases). None of those adsorbates had Sn. Against the RPA on its own structures, on Cu, Ru, Mo and TiN, r²SCAN+rVV10 bound molecules more strongly by 0.42 eV on average (44%, in 38 cases), and atoms and radicals by 0.45 eV (12%, in 17). rev-vdW-DF2 did so by 21% and 13%. In 70 random cases, two searches that were at least as thorough as this one differed by over 0.05 eV in five (by up to 1.2 eV, or about 50%), and in a sixth only one of them found a minimum with the molecule whole. So a lower structure is missed in a few per cent or more. In 25 cases, 1.3 to 2 times the area moved the energy by 0.02 eV on average (1%), and 0.19 at most. On ten metallic faces two more held layers moved CO's and O's energies by 0.06 eV on average (2%), and by 0.13 at most.", "adsorption_energy_eV": {"r²SCAN+rVV10": -2.52, "rev-vdW-DF2": -2.07, "vdW-DF2": -1.42}, "agreement": "The 3 functionals agree on the sign. They span 1.10 eV, or 44% of r²SCAN+rVV10's value.", "lower_product_from_another_start": {"about": "So in r²SCAN+rVV10 the whole adsorbate is at best metastable. The barrier to this wasn't calculated and may be high, and other products may lie lower.", "binding": "It is split into C5H15N2Sn (bonded to the surface's Cu) and C2H6N (bonded to the surface's Cu). Within the adsorbate 1 Sn–N bond opened.", "energy_from_the_same_zero_eV": {"r²SCAN+rVV10": -2.84, "rev-vdW-DF2": -2.27, "vdW-DF2": -1.47}}, "log10_of_the_desorption_rate_per_s": {"about": "Only an estimate, which takes the binding energy for the barrier. Its prefactor of 1e16 per second is assumed, and could be off by two or three powers of ten. Each 0.1 eV of error in the energy is about another, and r²SCAN+rVV10 mostly binds too strongly, so the true rate is probably higher, and may lie outside the range. A reaction may come first.", "150 °C": {"r²SCAN+rVV10": -14, "range_over_the_functionals": [-14, -1]}, "300 °C": {"r²SCAN+rVV10": -6, "range_over_the_functionals": [-6, 4]}}, "in_r²SCAN+rVV10": {"geometry": {"about": "A bond here is a distance within 0.4 Å of the sum of two covalent radii, or 0.3 Å with H.", "binding": "Its Sn is bonded to 1 Cu of the surface; 3 of its N are each bonded to 1 Cu of the surface.", "bonds_to_the_surface": {"adsorbate Sn (which had bonds to 1 C and 3 N) to surface Cu": {"ang": [2.5], "bond_index_ICOBI": [0.36]}, "adsorbate N (which had bonds to 2 C and 1 Sn) to surface Cu": {"ang": [2.06, 2.06, 2.06], "bond_index_ICOBI": [0.25, 0.25, 0.25]}}, "height_of_its_lowest_N_over_the_outermost_Cu_ang": 2.27, "its_most_changed_bonds_free_and_adsorbed_ang": {"Sn–N": [[2.028, 2.316], [2.039, 2.314], [2.039, 2.313]], "Sn–C": [[2.144, 2.18]], "C–N": [[1.446, 1.464], [1.448, 1.465], [1.447, 1.464], [1.449, 1.465]]}, "largest_move_in_the_slab_but_for_H_ang": {"Cu": 0.24}, "shortest_distance_to_its_periodic_images_ang": 5.0}, "parts_of_the_energy_eV": {"straining_the_slab": 0.42, "straining_the_adsorbate": 2.44, "between_its_periodic_images_without_the_slab": 0.0, "joining_the_two_in_those_shapes": -5.38}, "rVV10's_term_within_the_whole_eV": -1.11, "bader_charges_e": {"net_on_the_adsorbate's_atoms": -0.34, "at_its_closest_bonds_before_and_after": {"adsorbate Sn (which had bonds to 1 C and 3 N)": [2.0, 1.54], "adsorbate N (which had bonds to 2 C and 1 Sn)": [-1.25, -1.12], "surface Cu": [-0.03, -0.17]}}, "dipole_of_the_free_adsorbate_debye": 1.14, "work_function_clean_and_covered_eV": [4.94, 3.91], "d_band_centre_of_the_clean_site_from_the_fermi_level_eV": {"Cu": -2.6}, "other_relaxed_structures": [{"binding": "3 of its N are each bonded to 1 Cu of the surface; its Sn is bonded to 3 Cu of the surface.", "closest_bonds": ["adsorbate N (which had bonds to 2 C and 1 Sn) to surface Cu, 2.05 Å", "adsorbate N (which had bonds to 2 C and 1 Sn) to surface Cu, 2.05 Å"], "energy_from_the_same_zero_eV": -2.45}, {"binding": "3 of its N are each bonded to 1 Cu of the surface.", "closest_bonds": ["adsorbate N (which had bonds to 2 C and 1 Sn) to surface Cu, 2.20 Å", "adsorbate N (which had bonds to 2 C and 1 Sn) to surface Cu, 2.21 Å"], "energy_from_the_same_zero_eV": -1.92}], "structure": {"about": "In Å, from the slab's nearest atom, with z along the outward normal.", "cell_ang": [[13.081, 0.0, 0.0], [-6.541, 11.329, 0.0], [0.0, 0.0, 30.0]], "adsorbate": ["Sn 0.00 -2.53 2.15", "C 0.00 -2.53 4.33", "H 0.00 -3.55 4.70", "H -0.89 -2.02 4.70", "H 0.89 -2.02 4.70", "C 1.90 -4.99 2.71", "N 2.00 -3.68 2.05", "C 3.07 -2.93 2.70", "H 1.72 -4.88 3.79", "H 1.10 -5.58 2.27", "H 2.83 -5.55 2.58", "H 3.17 -1.93 2.26", "H 4.04 -3.44 2.57", "H 2.90 -2.83 3.78", "C -1.89 -4.99 2.71", "N -2.00 -3.68 2.04", "C -3.08 -2.94 2.70", "H -1.08 -5.57 2.27", "H -2.82 -5.56 2.57", "H -1.71 -4.88 3.79", "H -3.18 -1.94 2.26", "H -4.04 -3.45 2.57", "H -2.90 -2.83 3.78", "C 1.18 0.35 2.71", "N 0.00 -0.21 2.05", "C -1.19 0.34 2.71", "H 2.10 -0.05 2.26", "H 1.20 1.44 2.59", "H 1.18 0.13 3.79", "H -2.10 -0.06 2.26", "H -1.19 0.13 3.78", "H -1.22 1.43 2.58"], "nearest_atoms_of_the_slab": ["Cu 0.00 0.00 0.00", "Cu -2.19 -3.80 0.00", "Cu 2.19 -3.80 0.00", "Cu 0.00 -2.54 -0.36", "Cu 2.21 -1.27 -0.29", "Cu -2.20 -1.25 -0.29", "Cu -0.01 -5.09 -0.29", "Cu -2.21 1.26 -0.26", "Cu 2.20 1.26 -0.26", "Cu 2.19 -6.34 -0.26", "Cu -4.39 -2.53 -0.26", "Cu 4.39 -2.53 -0.26", "Cu -2.19 -6.34 -0.26", "Cu 4.38 -5.07 -0.25", "Cu -4.38 -5.06 -0.25", "Cu 0.00 2.52 -0.25", "Cu -4.37 -0.01 -0.26", "Cu 4.37 -0.01 -0.25", "Cu 0.00 -7.58 -0.25", "Cu 6.54 -3.80 -0.24", "Cu -2.18 3.76 -0.24", "Cu -4.36 -7.57 -0.24"]}}, "as_the_other_functionals_relaxed_it": {"rev-vdW-DF2": {"lattice_longer_by_percent": 1.3, "bond_from_its_Sn_to_Cu_ang": 2.53}, "vdW-DF2": {"lattice_longer_by_percent": 5.4, "bond_from_its_Sn_to_Cu_ang": 2.63}}, "orbital_levels_from_the_vacuum_eV": {"about": "An empty level within 1.2 eV of the vacuum is left out.", "r²SCAN+rVV10": {"free_adsorbate": {"highest_filled": -4.57}}}, "runs_below": "They are those on the slab with its adsorbate, and any that ran out of memory. The references' had like inputs, and are left out with their warnings. The first steps were stopped after six on purpose, which the DFT code can call a failure.", "run_times": ["run in the DFT code that needed more memory, 3 runs: 41 to 254 s each on 8 vCPUs (AMD EPYC).", "relaxations with a learned potential, and not DFT (140 atoms): 50 s on one shared H100.", "search for poses with the learned potential PET-MAD-S 1.6.0 and D3 (140 atoms): 2,082 s on 16 vCPUs (AMD EPYC).", "r²SCAN+rVV10 first steps from several poses in the DFT code, 4 runs (140 atoms): 1,755 to 2,179 s each on 8 vCPUs (AMD EPYC, Intel Xeon).", "r²SCAN+rVV10 relaxation, 3 runs (140 atoms): 446 to 2,978 s each on 8 vCPUs (AMD EPYC, Intel Xeon).", "r²SCAN+rVV10 single point, 4 runs (140 atoms): 582 to 1,604 s each on 16 vCPUs (AMD EPYC).", "rev-vdW-DF2 relaxation, 2 runs (140 atoms): 1,088 to 1,745 s each on 8 vCPUs (AMD EPYC).", "rev-vdW-DF2 single point, 2 runs (140 atoms): 173 to 185 s each on 16 vCPUs (AMD EPYC).", "vdW-DF2 relaxation, 2 runs (140 atoms): 473 to 938 s each on 16 vCPUs (AMD EPYC).", "vdW-DF2 single point, 2 runs (140 atoms): 86 to 107 s each on 32 vCPUs (AMD EPYC)."]}